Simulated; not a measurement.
{"formula": "C11H15ClN2O3S", "space_group": "P-1", "property": "Bader charges", "method": {"name": "r²SCAN+rVV10, with Bader's analysis of the density", "program": "our DFT code", "known_error": "In our tests on over 100 crystals, our DFT code's and VASP's mean charges of an element differed by 0.01 e in the median, and by about 0.3 e at most, in perchlorates, where our DFT code's match a calculation with all the electrons."}, "notes": ["Sites are numbered by element in the order of the structure's list, and are given only where an element's atoms differ by 0.05 e or more.", "A Bader charge is not an oxidation state: in a salt it's usually smaller, and in an alloy it also counts how the atoms share the space.", "Our own script averages the atoms' charges, and gives any maximum of the density on a bond between two like atoms of a non-metal or metalloid to those atoms.", "The remaining notes are on the crystal's structure and ground state.", "In a crystal of molecules, the gap in r²SCAN+rVV10 was typically 35 to 45% narrower than by G₀W₀ in our tests."], "values": {"mean_charges_e": {"C": 0.16, "H": 0.15, "O": -1.35, "N": -1.42, "S": 3.22, "Cl": -0.32}, "charges_of_unlike_sites_e": {"C1": 1.49, "C2": -0.01, "C3": 0.38, "C4": 0.04, "C5": -0.01, "C6": -0.01, "C7": 0.09, "C8": 0.0, "C9": 0.04, "C10": -0.22, "C11": -0.01, "H1": 0.09, "H2": 0.01, "H3": 0.03, "H4": 0.49, "H5": 0.1, "H6": 0.04, "H7": 0.05, "H8": 0.04, "H9": 0.52, "H10": 0.12, "H11": 0.02, "H12": 0.5, "H13": 0.09, "H14": 0.05, "H15": 0.08, "O1": -1.25, "O2": -1.4, "O3": -1.4, "N1": -1.34, "N2": -1.5}, "mean_basin_volumes_Å3": {"C": 9.3, "H": 5.6, "O": 17.2, "N": 15.7, "S": 5.6, "Cl": 30.4}}, "structure": {"cell": {"a": 8.347, "b": 8.444, "c": 10.254, "alpha": 75.62, "beta": 85.82, "gamma": 62.54}, "sites": [["C", "2i", -0.0034, 0.1259, 0.0978], ["C", "2i", 0.0638, 0.4424, 0.8061], ["C", "2i", 0.1077, 0.315, 0.9316], ["C", "2i", 0.1436, 0.0195, 0.7178], ["C", "2i", 0.1727, 0.8888, 0.8559], ["C", "2i", 0.1906, 0.4931, 0.7409], ["C", "2i", 0.2796, 0.1821, 0.5408], ["C", "2i", 0.2796, 0.2427, 0.9933], ["C", "2i", 0.3101, 0.0443, 0.6743], ["C", "2i", 0.3627, 0.4166, 0.8016], ["C", "2i", 0.4053, 0.2941, 0.9278], ["H", "2i", 0.0715, 0.4963, 0.2391], ["H", "2i", 0.0304, 0.1535, 0.7198], ["H", "2i", 0.105, 0.9684, 0.6436], ["H", "2i", 0.1531, 0.6506, 0.0525], ["H", "2i", 0.1549, 0.5939, 0.6449], ["H", "2i", 0.1641, 0.3148, 0.5412], ["H", "2i", 0.2117, 0.9388, 0.931], ["H", "2i", 0.2834, 0.7519, 0.8579], ["H", "2i", 0.2531, 0.805, 0.2798], ["H", "2i", 0.3133, 0.15, 0.092], ["H", "2i", 0.3488, 0.0962, 0.7484], ["H", "2i", 0.373, 0.6837, 0.4333], ["H", "2i", 0.3984, 0.2017, 0.5113], ["H", "2i", 0.4249, 0.9127, 0.67], ["H", "2i", 0.4633, 0.7593, 0.0236], ["O", "2i", 0.1472, 0.0108, 0.1491], ["O", "2i", 0.3736, 0.515, 0.1684], ["O", "2i", 0.4377, 0.6412, 0.6174], ["N", "2i", 0.0267, 0.7294, 0.0078], ["N", "2i", 0.3271, 0.6796, 0.3453], ["S", "2i", 0.4709, 0.5226, 0.2759], ["Cl", "2i", 0.2272, 0.1097, 0.4038]], "relaxed_in": "r²SCAN+rVV10", "starting_structure": "a measured one from the Crystallography Open Database"}, "ground_state": {"method": "r²SCAN+rVV10", "program": "our DFT code", "energy_above_hull_meV_per_atom": 202, "magnetic_order": "none"}, "notes_on_the_results": {"notes": ["The remaining notes are on the crystal's structure and ground state.", "Its volume ends 7% smaller than in the measured structure from which it began. The calculation leaves out thermal and zero-point expansion."]}, "run_times": {"this_property": ["Our DFT code, r²SCAN+rVV10 single point with Bader charges (66 atoms, 75 k-points): 38 s on 16 vCPUs (AMD EPYC)."]}}